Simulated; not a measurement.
{"formula": "Sc6GaBi2", "space_group": "P-62m", "property": "plasma frequency and Fermi velocity", "method": {"name": "r²SCAN", "program": "The DFT code and BoltzTraP2 26.3.1", "known_error": "In our tests on 28 metals, its plasma frequencies missed the measured ones by 13% in the median and were mostly too high, most of all in the magnets Fe and FeSn, at 1.7 and 2.6 times the measured."}, "notes": ["BoltzTraP2 interpolated the bands from 108 irreducible k-points. The sums over the Fermi surface are at 300 K, without spin–orbit coupling. The plasma frequency is Drude's, unscreened. All electrons are taken to have one mean free path λ, which isn't calculated. Correlations that make electrons heavier are left out.", "These are the figures of the magnetic order that is given, and can change much with that order.", "The remaining notes are on the crystal's structure and ground state.", "r²SCAN can give a metal moments that are too large, or that the real one lacks, and can choose the wrong order."], "structure": {"cell": {"a": 7.684, "c": 4.181}, "sites": [["Sc", "3f", 0.3972, 0, 0], ["Sc", "3g", 0.7637, 0, 0.5], ["Ga", "1a", 0, 0, 0], ["Bi", "2d", "1/3", "2/3", 0.5]], "relaxed_in": "r²SCAN", "starting_structure": "a calculated one from the Alexandria database"}, "values": {"plasma_frequency_eV": 1.57, "rms_fermi_velocity_1e5_m_per_s": 1.84, "resistivity_times_mean_free_path_1e-16_ohm_m2": 42.4, "lowest_plasma_frequency_eV": 1.21, "highest_plasma_frequency_eV": 2.12, "resistivity_times_mean_free_path_along_best_axis_1e-16_ohm_m2": 25.1, "resistivity_times_mean_free_path_along_worst_axis_1e-16_ohm_m2": 64.8, "spin_polarisation_of_current_percent": -17}, "ground_state": {"method": "r²SCAN", "program": "dft", "energy_above_hull_meV_per_atom": 0, "magnetic_order": "ferromagnetic"}, "notes_on_the_results": {"notes": ["The plasma frequency is 1.21 eV in the ab plane and 2.12 along c, with a root mean square of 1.57.", "The resistivity times λ is 64.8 × 10⁻¹⁶ Ω m² in the ab plane and 25.1 along c, with a harmonic mean of 42.4.", "The mean plasma frequency is 1.01 eV for the majority spin and 1.20 eV for the minority spin, which add in squares. In these sums the two spins have 0.12 and 0.54 states per eV and atom, with root-mean-square velocities of 2.78 and 1.56 × 10⁵ m/s. With one relaxation time, the current's spin polarisation is 17%, in favour of the minority spin."]}, "run_times": {"this_property": ["r²SCAN single point with band energies, 3 runs (9 atoms, 576 k-points, spin-polarised): from 29 s (bands at 108 k-points) to 55 s (bands at 320 k-points) on 16 vCPUs (AMD EPYC), summing to 1.9 min.", "BoltzTraP2, band interpolation and Boltzmann transport, 2 runs (9 atoms): 4 s (11 bands, 42 irreducible k-points) and 4 s (13 bands, 108 irreducible k-points) on 4 vCPUs (AMD EPYC).", "Together these used 31 vCPU-minutes."]}}